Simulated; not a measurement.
{"formula": "Ta15W", "space_group": "Pm-3m", "property": "electric field gradients and quadrupole couplings", "method": {"name": "r²SCAN", "program": "dft", "known_error": "In our tests on 74 crystals, 83 quadrupole couplings of various elements lay typically 10% from the measured ones, and within 25% four times in five, though small ones can be far off."}, "notes": ["Vzz at other sites: W 0 by symmetry.", "Spin–orbit coupling is left out, which can move the gradients at and beside Ta and W. In our tests it moved some heavy elements' by next to nothing, and Bi's in Bi₂Se₃ by over half."], "caution": "Some of these results are doubtful; see the notes after them.", "values": {"sites": null}, "structure": {"cell": {"a": 6.59}, "sites": [["Ta", "1a", 0, 0, 0], ["Ta", "3c", 0, 0.5, 0.5], ["Ta", "3d", 0.5, 0, 0], ["Ta", "8g", 0.2528, 0.2528, 0.2528], ["W", "1b", 0.5, 0.5, 0.5]], "relaxed_in": "r²SCAN", "starting_structure": "a guess, made by putting other elements into another crystal's structure, and relaxing or resizing it with learned potentials"}, "ground_state": {"method": "r²SCAN", "program": "dft", "energy_above_hull_meV_per_atom": 13, "magnetic_order": "none"}, "notes_on_the_results": {"notes": ["The gradients are for atoms at rest. Vzz is the tensor's principal value of largest size, in 10²¹ V/m², and η its asymmetry. C_Q is the size of eQVzz/h, for ¹⁸¹Ta, which has spin 7/2 and Q = +3170 mb (Stone, IAEA, INDC(NDS)-0833, 2021). A site's number counts its element's sites in the structure's order. None is given as a value, since a gradient at Ta didn't settle.", "Ta1 has no gradient.", "The gradient at Ta2 didn't settle, since its Vzz of about +0.57 changes by 0.44 on a coarser mesh of k-points.", "The gradient at Ta3 didn't settle, since its Vzz of about −0.44 changes by 0.29 on a coarser mesh of k-points.", "At Ta4, Vzz = −3.95 along ⟨111⟩ (along its bonds to Ta and W) and η = 0, so ¹⁸¹Ta has C_Q = 303 MHz and its highest NQR line at 64.9 MHz. A coarser mesh of k-points changes it by 6%.", "By Löwdin's projections, Ta4's d orbitals hold 4.12 electrons, and dxy + dx²−y² − (dxz + dyz)/2 − dz² is +0.02, with z along the axis of Vzz. These counts move charge from anions to cations, so they compare only between sites with like neighbours, and to about 0.03 electron. A positive imbalance makes Vzz more positive, but uneven p orbitals, which aren't counted, often outweigh it.", "At another element's site that isn't called unsure, a coarser mesh of k-points may change the gradient by up to a quarter, or by 0.04 × 10²¹ V/m² where it is small."]}, "run_times": {"this_property": ["r²SCAN single point with electric field gradients, 2 runs (16 atoms): 19 s (500 k-points) and 27 s (686 k-points) on 4 vCPUs (AMD EPYC).", "r²SCAN single point (16 atoms, 686 k-points): 35 s on 4 vCPUs (AMD EPYC).", "Together these used 5.4 vCPU-minutes."]}}